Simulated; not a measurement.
{"formula": "AlF3", "space_group": "R-3c", "property": "a dopant's or impurity's charge states, levels and formation energy", "of": {"defect": "Ti on Al's site"}, "series": ["Guests on Al's site in AlF3 (R-3c)", "Ti on Al's site in different crystals"], "results": {"r²SCAN": {"method": {"name": "r²SCAN supercell at one k-point, searched from several starting structures in PBEsol, corrected for its size, and set against HSE06's band edges", "program": "VASP 6.6.1 for the supercells and the alignment of the band edges, and our DFT code for the host's permittivities, gap in HSE06 and competing phases, with our own scripts for the search, the relaxations and the size correction", "known_error": "As it's run here, against 45 measured levels of 3d metals on a site (19 in Si or Ge), this method was 0.21 eV off on average, or 17% of the gap (101% at worst), and mostly too high, where guessing mid-gap is 24% off. Any that it didn't find in the gap (8) count as at its edge. That missed our pass mark, since it often mistook the change from one guest to another. As it's run here, 30 levels of 3d metals were 0.19 eV from measured ones on average, or 22% of their mean depth, and mostly too high. Any that it didn't find in the gap (1) count as at its edge. The tests of the method as it's run here weren't blind: the calculation, and our rules for which values count, were refined after results on those cases had been seen, though nothing was fitted to them. With earlier builds and no larger supercell, a blind test passed our mark on 28 levels of Ti to Cu, nearly all in tetrahedral semiconductors, whose depths were 0.18 eV from measured ones on average (21% of the mean depth), though both in gaps of over 3.5 eV were 0.8 eV too high. Formation energies were checked only for 8 interstitial 3d metals in Si, and were 0.43 eV (16%) from measured ones on average, and mostly too low.", "formation_energies": "They are VASP's, and aren't shifted to our DFT code's, since no repeat in that code gave one. Only one of the host's elements is set by our DFT code's formation energy of the host. VASP's PAW files here are lighter, and on 247 binary compounds such files' formation energies differed from our DFT code's by 2% on average, but by up to 0.6 eV an ion in oxides."}, "values": {"stable_charges": null, "transition_levels": null, "formation_energy_with_fermi_level_at_valence_band_top_eV": null, "formation_energy_with_fermi_level_in_mid_gap_eV": null}}, "HSE06": {"method": {"name": "HSE06 supercell at one k-point, with the atoms relaxed from where r²SCAN left them after a search in PBEsol, and corrected for its size", "program": "Our DFT code, after the semilocal runs in VASP 6.6.1, with our own scripts for the search, the relaxations and the size correction", "known_error": "As it's run here, against 45 measured levels of 3d metals on a site (19 in Si or Ge), this method was 0.18 eV off on average, or 16% of the gap (101% at worst), where guessing mid-gap is 24% off. Any that it didn't find in the gap (7) count as at its edge. That missed our pass mark, since it often mistook the change from one guest to another. As it's run here, 30 levels of 3d metals were 0.18 eV from measured ones on average, or 21% of their mean depth. Any that it didn't find in the gap (5) count as at its edge. The tests of the method as it's run here weren't blind: the calculation, and our rules for which values count, were refined after results on those cases had been seen, though nothing was fitted to them."}, "values": {"stable_charges": null, "transition_levels": null}}, "DD-RSH-CAM": {"method": {"name": "DD-RSH-CAM supercell at one k-point, with the atoms relaxed from where r²SCAN left them after a search in PBEsol, and corrected for its size", "program": "Our DFT code, after the semilocal runs in VASP 6.6.1, with our own scripts for the search, the relaxations and the size correction", "known_error": "As it's run here, against 42 measured levels of 3d metals on a site (19 in Si or Ge), this method was 0.23 eV off on average, or 19% of the gap (89% at worst), where guessing mid-gap is 24% off. Any that it didn't find in the gap (7) count as at its edge. That missed our pass mark, since it often mistook the change from one guest to another. It gave no value for 3 more. As it's run here, 27 levels of 3d metals were 0.44 eV from measured ones on average, or 51% of their mean depth. We count that as a miss. Any that it didn't find in the gap (7) count as at its edge. It gave no value for 3 more, which may be the harder ones. The tests of the method as it's run here weren't blind: the calculation, and our rules for which values count, were refined after results on those cases had been seen, though nothing was fitted to them."}, "values": {"stable_charges": null, "transition_levels": null}}}, "agreement": "No functional gave this defect settled charges or levels, so there are none to compare.", "explaining_quantities": {"about": "These are for the first supercell, and the charges that came out stable, except those whose energy is only an estimate. Each functional relaxes from the last one's structure, and stops once it's predicted to gain under 8 meV more (16 in r²SCAN, after its first step), so distances may be a few hundredths of an Å off its own minimum, or still the last one's. One k-point can split bonds that should be equal, by as much as 6% for a soft centre in a narrow gap, and so a splitting of that size doesn't show a real distortion. A guest's move off its site may be false too. Orbitals are Kohn–Sham ones at the supercell's one k-point, which misses the band edges, and count from that functional's own valence-band top with no correction for the cell's charge, so they aren't transition levels. The nearest atoms needn't all be bonded.", "host_band_edges_on_r²SCAN's_structure_with_the_mean_potentials_aligned": {"r²SCAN": {"valence_band_top_eV": 0.0, "conduction_band_bottom_eV": 9.08}, "HSE06": {"valence_band_top_eV": -1.18, "conduction_band_bottom_eV": 9.34}}, "r²SCAN": {"moments_and_shares": "within VASP's atomic spheres", "nearest_atoms_of_the_replaced_atom_Å": {"F": [1.8, 1.8, 1.8, 1.8, 1.8, 1.8]}, "by_charge": {"+1": {"is_settled": false, "nearest_atoms_Å": {"F": [1.87, 1.87, 1.87, 1.87, 1.87, 1.87]}, "guest_off_its_site_Å": 0.0, "largest_move_of_a_host_atom_Å": 0.1, "the_cell's_moment_μB": 0, "highest_filled_orbital": {"eV": 0.02, "percent_on_the_guest": 0}, "lowest_empty_orbital": {"eV": 4.05, "percent_on_the_guest": 88}}, "0": {"is_settled": false, "nearest_atoms_Å": {"F": [1.94, 1.94, 1.96, 1.96, 1.97, 1.97]}, "guest_off_its_site_Å": 0.0, "largest_move_of_a_host_atom_Å": 0.2, "the_cell's_moment_μB": 1, "moment_on_the_guest_μB": 0.92, "highest_filled_orbital": {"eV": 5.3, "percent_on_the_guest": 91}, "lowest_empty_orbital": {"eV": 6.21, "percent_on_the_guest": 92}}, "-1": {"is_settled": false, "nearest_atoms_Å": {"F": [2.06, 2.06, 2.06, 2.06, 2.07, 2.07]}, "guest_off_its_site_Å": 0.0, "largest_move_of_a_host_atom_Å": 0.32, "the_cell's_moment_μB": 2, "moment_on_the_guest_μB": 1.77, "highest_filled_orbital": {"eV": 8.31, "percent_on_the_guest": 94}, "lowest_empty_orbital": {"eV": 9.53, "percent_on_the_guest": 95}}}}, "HSE06": {"moments_and_shares": "Hirshfeld's and Voronoi's, in our DFT code", "nearest_atoms_of_the_replaced_atom_Å": {"F": [1.8, 1.8, 1.8, 1.8, 1.8, 1.8]}, "by_charge": {"+1": {"is_settled": false, "nearest_atoms_Å": {"F": [1.85, 1.85, 1.85, 1.85, 1.85, 1.85]}, "guest_off_its_site_Å": 0.0, "largest_move_of_a_host_atom_Å": 0.08, "the_cell's_moment_μB": 0, "highest_filled_orbital": {"eV": 0.02, "percent_on_the_guest": 0}, "lowest_empty_orbital": {"eV": 6.04, "percent_on_the_guest": 79}}, "0": {"is_settled": false, "nearest_atoms_Å": {"F": [1.92, 1.92, 1.94, 1.94, 1.95, 1.95]}, "guest_off_its_site_Å": 0.0, "largest_move_of_a_host_atom_Å": 0.18, "the_cell's_moment_μB": 1, "moment_on_the_guest_μB": 0.88, "highest_filled_orbital": {"eV": 5.01, "percent_on_the_guest": 82}, "lowest_empty_orbital": {"eV": 8.46, "percent_on_the_guest": 81}}, "-1": {"is_settled": false, "nearest_atoms_Å": {"F": [2.04, 2.04, 2.04, 2.04, 2.04, 2.04]}, "guest_off_its_site_Å": 0.0, "largest_move_of_a_host_atom_Å": 0.3, "the_cell's_moment_μB": 2, "moment_on_the_guest_μB": 1.74, "highest_filled_orbital": {"eV": 8.44, "percent_on_the_guest": 83}, "lowest_empty_orbital": {"eV": 11.36, "percent_on_the_guest": 1}}}}, "DD-RSH-CAM": {"moments_and_shares": "Hirshfeld's and Voronoi's, in our DFT code", "nearest_atoms_of_the_replaced_atom_Å": {"F": [1.77, 1.77, 1.77, 1.77, 1.77, 1.77]}, "by_charge": {"+1": {"is_settled": false, "nearest_atoms_Å": {"F": [1.82, 1.82, 1.82, 1.82, 1.82, 1.82]}, "guest_off_its_site_Å": 0.0, "largest_move_of_a_host_atom_Å": 0.09, "the_cell's_moment_μB": 0, "highest_filled_orbital": {"eV": -0.03, "percent_on_the_guest": 0}, "lowest_empty_orbital": {"eV": 11.23, "percent_on_the_guest": 79}}, "0": {"is_settled": false, "nearest_atoms_Å": {"F": [1.9, 1.9, 1.91, 1.91, 1.92, 1.93]}, "guest_off_its_site_Å": 0.0, "largest_move_of_a_host_atom_Å": 0.2, "the_cell's_moment_μB": 1, "moment_on_the_guest_μB": 0.89, "highest_filled_orbital": {"eV": 4.63, "percent_on_the_guest": 81}, "lowest_empty_orbital": {"eV": 14.37, "percent_on_the_guest": 79}}, "-1": {"is_settled": false, "nearest_atoms_Å": {"F": [2.02, 2.02, 2.03, 2.03, 2.03, 2.03]}, "guest_off_its_site_Å": 0.0, "largest_move_of_a_host_atom_Å": 0.34, "the_cell's_moment_μB": 2, "moment_on_the_guest_μB": 1.76, "highest_filled_orbital": {"eV": 8.93, "percent_on_the_guest": 85}, "lowest_empty_orbital": {"eV": 16.37, "percent_on_the_guest": 1}}}}}, "structure": {"host": {"relaxed_in": "r²SCAN", "relaxed_by": "our DFT code", "cell": {"a": 4.884, "c": 12.484}, "sites": [["Al", "6b", 0, 0, 0], ["F", "18e", 0.4135, 0, 0.25]], "starting_structure": "a measured one from the Crystallography Open Database"}, "defect_in_r²SCAN": {"supercell_vectors_Å": [[-4.884, -8.459, 0.0], [-9.768, 0.0, 0.0], [-4.884, -2.82, -8.323]], "the_16_nearest_atoms_from_the_guest_by_charge_Å": {"+1, not settled": [["F", 0.5, 1.44, 1.08], ["F", -1.0, 1.15, -1.08], ["F", 1.0, -1.15, 1.08], ["F", -0.5, -1.44, -1.08], ["F", 1.5, 0.29, -1.08], ["F", -1.5, -0.29, 1.07], ["F", -1.4, 3.14, 1.01], ["F", 2.02, 2.78, -1.01], ["F", 1.4, -3.14, -1.01], ["F", -2.02, -2.79, 1.01], ["Al", -0.01, 2.89, 2.13], ["Al", 2.49, 1.45, -2.13], ["Al", -2.49, -1.45, 2.13], ["Al", -2.51, 1.43, -2.13], ["Al", 2.51, -1.43, 2.13], ["Al", 0.01, -2.89, -2.13]], "0, not settled": [["F", -1.02, 1.19, -1.14], ["F", 1.01, -1.19, 1.14], ["F", 0.57, 1.49, 1.13], ["F", -0.58, -1.49, -1.13], ["F", 1.59, 0.25, -1.13], ["F", -1.6, -0.25, 1.13], ["Al", 2.48, 1.42, -2.11], ["Al", -0.01, -2.86, -2.11], ["Al", 0.0, 2.86, 2.11], ["Al", -2.49, -1.43, 2.11], ["Al", 2.48, -1.43, 2.12], ["Al", -2.48, 1.43, -2.12], ["F", 1.41, -3.14, -1.01], ["F", -1.41, 3.14, 1.01], ["F", 2.02, 2.79, -1.02], ["F", -2.02, -2.79, 1.02]], "-1, not settled": [["F", -1.69, -0.2, 1.17], ["F", -0.67, -1.56, -1.17], ["F", 1.02, -1.36, 1.17], ["F", -1.01, 1.36, -1.17], ["F", 0.67, 1.56, 1.17], ["F", 1.69, 0.21, -1.17], ["Al", -2.48, -1.41, 2.1], ["Al", -0.02, -2.85, -2.1], ["Al", -2.46, 1.45, -2.1], ["Al", 2.46, -1.44, 2.1], ["Al", 2.48, 1.41, -2.1], ["Al", 0.02, 2.85, 2.1], ["F", -2.01, -2.79, 1.02], ["F", 1.41, -3.14, -1.02], ["F", -1.41, 3.14, 1.01], ["F", 2.02, 2.79, -1.02]]}}}, "notes": {"on all the methods": ["Charges from +1 to −1 were calculated, in a supercell of 64 atoms whose images lie 9.8 Å apart. There, at one mean-value k-point, away from Γ, VASP relaxed twelve defect structures with PBEsol, and then, with r²SCAN, the best at each charge that the defect held. A relaxation stops, often at its first step in the second functional, once it is predicted to gain under 4 meV more in the first or 8 meV in the second (16 after its first step), and that gain is counted. One that runs out of steps may have up to 50 meV left. The size correction (after Kumagai and Oba) uses a static permittivity of 4.7 to 5.0 by axis.", "Only the nearest neighbours are listed, so longer bonds may be left out.", "Every value leaves out spin–orbit coupling, which in r²SCAN hardly changes the host's gap.", "The host was relaxed with its symmetry kept. On a coarser k-mesh that both codes took, VASP's gap with the supercell's PAW files differs from our DFT code's in HSE06 by −0.041 eV (−0.4%), and in DD-RSH-CAM by −0.172 eV (−1.1%). The conduction-band bottom is set by our DFT code's gap, so depths below it from VASP's cells would change by as much against VASP's own.", "DD-RSH-CAM's share of exact exchange comes from the electronic permittivity in r²SCAN, and wasn't made self-consistent. Fitted to the screening in the random-phase approximation on r²SCAN's bands, its inverse range is 1.55 Å⁻¹.", "The search can miss a lower structure. In the quickest 59 settled defects of a random sample, twelve further random starting structures at each charge that they held lowered the least energy at some Fermi level by over 0.1 eV in 8, in r²SCAN's first supercell, and by up to 1.3 eV (26% of that gap). This record's search had no such random structures.", "To scale any error here, 0.1 eV is 0.95% of this crystal's gap in HSE06. The tests and other runs of ours that the methods' notes cite mostly used earlier builds of the programs."], "on r²SCAN": ["The band edges are HSE06's, by our DFT code, 10.5 eV apart, with the top placed by VASP. Aligned by the mean electrostatic potential, HSE06's valence-band top lies 1.18 eV below r²SCAN's, and its conduction-band bottom 0.26 eV above r²SCAN's, whose gap is 9.08 eV with the supercell's settings. Unless it is said below, a deep level stays put while those edges move, so its depth changes by that edge's shift.", "The defect's levels aren't settled, since at a charge of −1 a run didn't finish or didn't settle.", "The study goes on without counting those runs of the defect, so none of the numbers below is settled. As the Fermi level rises through the gap, the defect's charge goes from +1 to 0, then −1. (+1/0) lies 5.42 eV above the valence-band top and 5.10 eV below the conduction-band bottom. (0/−1) lies 8.85 eV above the valence-band top and 1.67 eV below the conduction-band bottom. A missing state could only deepen the donor level.", "At a charge of +1, it has 6 F at 1.87 Å, where Al had 6 F at 1.80 Å. At a charge of 0, with one unpaired electron and 97% of the atoms' spin on one Ti, it has 6 F at 1.94 to 1.97 Å, where Al had 6 F at 1.80 Å. At a charge of −1, with two unpaired electrons and 97% of the atoms' spin on one Ti, it has 6 F at 2.06 Å, where Al had 6 F at 1.80 Å.", "Formation energy, not settled: 0.46 eV with the Fermi level in mid-gap (−4.79 eV at the valence-band top and −1.05 eV at the conduction-band bottom), under the conditions of growth that favour the defect most, with chemical potentials, counted from the elements at 0 K, of −0.19 eV for Ti and −1.04 eV for Al, in equilibrium with solid TiF₃ from the Materials Project. Where the energy is below zero, the defect would form until it had moved the Fermi level.", "At a charge of 0 the defect can capture a hole from the valence-band top, which frees 5.42 eV. Its luminescence isn't settled, since its levels aren't, so these numbers are only for information. The atoms then move, by 1.3 amu^½ Å in mass-weighted distance, and give 1.61 eV to phonons, so the emission peaks at 3.81 eV. Of that relaxation, 0.68 eV is the correction for the cell's size, mostly for the ions' polarisation beyond it. The motion and its forces are only those within the cell. By the forces that set off that motion, the phonons' mean energy is 81 meV, and so the Huang–Rhys factor is 20. That makes the band 0.85 eV wide at half its height in the cold, and 0.89 eV at 300 K. The two states' parabolas cross 2.3 eV up, which is the classical barrier to capture without light. Any error in HSE06's gap passes into these energies.", "At a charge of −1 at least one starting structure didn't settle, or moved atoms too far out for this cell, and is left out. Where Ti has a partly filled d or f shell, its levels are less sure, since r²SCAN misplaces such a shell.", "The chemical potentials rest on energies at 0 K in r²SCAN, by our DFT code, of the elements, the host and any competing phases, each relaxed within its symmetry and searched for lower magnetic states in small cells. Those phases were picked from lists of known and predicted crystals by earlier calculations and learned potentials' estimates, so one may have been missed. Unmeasured cells that seem to be only the host with a little of the guest weren't counted.", "The formation energy depends only on the difference between the two chemical potentials, and other pairs may give the same."], "on HSE06": ["The defect's levels aren't settled, since at a charge of −1 a run didn't finish or didn't settle. The study goes on without counting those runs of the defect, so none of the numbers below is settled.", "Our DFT code then relaxed the perfect cell and three of the defect's structures in HSE06, on the same lattice. The perfect cell's atoms moved by up to 0.01 Å, which gained 0.02 eV, and the defect's structures were given the same moves beforehand. The valence-band top and the gap of 10.54 eV are HSE06's by our DFT code for the crystal's own cell, whose atoms were relaxed likewise, but on a k-mesh and with its symmetry kept. That widened the gap by 0.03 eV.", "At each structure's end our DFT code searched for a lower electronic state, with the net spin free. The atoms were held in that search, so it can miss a state that is lower only once they have moved. For the states that count it found none more than 0.03 eV lower.", "As the Fermi level rises through the gap, the defect's charge goes from +1 to 0, then −1. (+1/0) lies 5.01 eV above the valence-band top and 5.53 eV below the conduction-band bottom. (0/−1) lies 8.75 eV above the valence-band top and 1.80 eV below the conduction-band bottom.", "Counting from the valence-band top, the study from r²SCAN's energies, in HSE06's gap of 10.52 eV on r²SCAN's structure, has (+1/0) at 5.42 eV; (0/−1) at 8.85 eV.", "At a charge of +1, it has 6 F at 1.85 Å, where Al had 6 F at 1.80 Å. At a charge of 0, with one unpaired electron and 88% of the atoms' spin on one Ti, it has 6 F at 1.92 to 1.95 Å, where Al had 6 F at 1.80 Å. At a charge of −1, with two unpaired electrons and 87% of the atoms' spin on one Ti, it has 6 F at 2.04 Å, where Al had 6 F at 1.80 Å.", "The defect's own relaxation in HSE06 gained 0.03 eV at +1, 0.02 eV at 0 and 0.02 eV at −1.", "At a charge of +1 the defect can capture an electron from the conduction-band bottom, which frees 5.53 eV. Its luminescence isn't settled, since its levels aren't, so these numbers are only for information. The atoms then move, by 1.3 amu^½ Å in mass-weighted distance, and give 1.68 eV to phonons, so the emission peaks at 3.86 eV. Of that relaxation, 0.69 eV is the correction for the cell's size, mostly for the ions' polarisation beyond it. The motion and its forces are only those within the cell. By the forces that set off that motion, the phonons' mean energy is 88 meV, and so the Huang–Rhys factor is 19. That makes the band 0.90 eV wide at half its height in the cold, and 0.93 eV at 300 K. The two states' parabolas cross 2.2 eV up, which is the classical barrier to capture without light. Any error in HSE06's gap passes into these energies.", "At a charge of −1 at least one starting structure didn't settle, or moved atoms too far out for this cell, and is left out. Where Ti has a partly filled d or f shell, its levels are less sure, since its starting structures and spins come from semilocal functionals, and a hybrid too can misplace such a shell."], "on DD-RSH-CAM": ["The defect's levels aren't settled, since at a charge of −1 a run didn't finish or didn't settle. The study goes on without counting those runs of the defect, so none of the numbers below is settled.", "Our DFT code then relaxed the perfect cell and three of the defect's structures in DD-RSH-CAM, on the same lattice. The perfect cell's atoms moved by up to 0.14 Å, which gained 0.98 eV, and the defect's structures were given the same moves beforehand. The valence-band top and the gap of 15.53 eV are DD-RSH-CAM's by our DFT code for the crystal's own cell, whose atoms were relaxed likewise, but on a k-mesh and with its symmetry kept. That widened the gap by 0.12 eV. DD-RSH-CAM's share of exact exchange falls from 100% at short range to 51% at long range, which is the inverse of the crystal's electronic permittivity, and is half way between at 0.3 Å.", "At each structure's end our DFT code searched for a lower electronic state, with the net spin free. The atoms were held in that search, so it can miss a state that is lower only once they have moved. For the states that count it found none more than 0.03 eV lower.", "As the Fermi level rises through the gap, the defect's charge goes from +1 to 0, then −1. (+1/0) lies 7.37 eV above the valence-band top and 8.16 eV below the conduction-band bottom. (0/−1) lies 11.99 eV above the valence-band top and 3.54 eV below the conduction-band bottom.", "Counting from the valence-band top, the study from r²SCAN's energies, in HSE06's gap of 10.5 eV, has (+1/0) at 5.42 eV; (0/−1) at 8.85 eV. That puts (+1/0) 5.10 eV and (0/−1) 1.67 eV below HSE06's conduction-band bottom.", "At a charge of +1, it has 6 F at 1.82 Å, where Al had 6 F at 1.77 Å. At a charge of 0, with one unpaired electron and 89% of the atoms' spin on one Ti, it has 6 F at 1.90 to 1.93 Å, where Al had 6 F at 1.77 Å. At a charge of −1, with two unpaired electrons and 88% of the atoms' spin on one Ti, it has 6 F at 2.03 Å, where Al had 6 F at 1.77 Å.", "The defect's own relaxation in DD-RSH-CAM gained 0.03 eV at +1, 0.03 eV at 0 and 0.08 eV at −1.", "At a charge of +1 the defect can capture an electron from the conduction-band bottom, which frees 8.16 eV. Its luminescence isn't settled, since its levels aren't, so these numbers are only for information. The atoms then move, by 1.4 amu^½ Å in mass-weighted distance, and give 1.88 eV to phonons, so the emission peaks at 6.29 eV. Of that relaxation, 0.71 eV is the correction for the cell's size, mostly for the ions' polarisation beyond it. The motion and its forces are only those within the cell. By the forces that set off that motion, the phonons' mean energy is 93 meV, and so the Huang–Rhys factor is 20. That makes the band 0.99 eV wide at half its height in the cold, and 1.01 eV at 300 K. The two states' parabolas cross 5.3 eV up, which is the classical barrier to capture without light. Any error in DD-RSH-CAM's gap passes into these energies.", "At a charge of −1 at least one starting structure didn't settle, or moved atoms too far out for this cell, and is left out. Where Ti has a partly filled d or f shell, its levels are less sure, since its starting structures and spins come from semilocal functionals, and a hybrid too can misplace such a shell."]}, "run_times": ["HSE06 single point, with a search for lower states, in our DFT code, 2 runs (64 atoms): 109 to 362 s each on 8 vCPUs (AMD EPYC).", "HSE06 relaxation, with a search for lower states, in our DFT code, 4 runs (64 atoms): 71 to 634 s each on 8 vCPUs (AMD EPYC, Intel Xeon).", "HSE06 band edges of the host in our DFT code (8 atoms): 6 s on 16 vCPUs (AMD EPYC).", "HSE06 relaxation of the host's own cell in our DFT code (8 atoms): 19 s on 8 vCPUs (AMD EPYC).", "HSE06 band edges of the host in our DFT code (8 atoms): 10 s on 8 vCPUs (AMD EPYC).", "DD-RSH-CAM single point, with a search for lower states, in our DFT code, 2 runs (64 atoms): 190 to 858 s each on 8 vCPUs (AMD EPYC).", "DD-RSH-CAM relaxation, with a search for lower states, in our DFT code, 4 runs (64 atoms): 182 to 1,066 s each on 8 vCPUs (AMD EPYC).", "DD-RSH-CAM band edges of the host in our DFT code (8 atoms): 11 s on 16 vCPUs (AMD EPYC).", "DD-RSH-CAM relaxation of the host's own cell in our DFT code (8 atoms): 32 s on 8 vCPUs (AMD EPYC).", "DD-RSH-CAM band edges of the host in our DFT code (8 atoms): 18 s on 8 vCPUs (AMD EPYC)."]}